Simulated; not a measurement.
{"step": "Al(dmap)(CH3)* → Al(dmap)* + CH3*", "abbreviations": {"dmap": "1-dimethylamino-2-propoxide, C5H12NO"}, "face": "NiAl(110)", "about": "Part of a network of reactions for the thermal atomic layer deposition of NiAl on itself. The slab was cut from the crystal at rev-vdW-DF2's lattice (a = 2.881 Å), and is 6.2 Å thick, with its lowest 50% of atoms held and Al and Ni outermost. In rev-vdW-DF2 it had the lowest surface energy of 8 endings of 5 low-index faces that aren't polar, each in its smallest cell, at chemical potentials midway between those of the film's equilibria with its two neighbouring solids. In rev-vdW-DF2's tests of this slab with Cl, CO and an adatom, a finer k-mesh than the energies' moved an energy of adsorption by up to 0.02 eV (1.2%), a wider cell (where the site was the same) by 0.01 eV (1.1%), and more held layers by 0.04 eV (2.9%), where the percentages are of those energies' mean size.", "method": "Plane-wave PAW DFT in our DFT code. rev-vdW-DF2 made the structures and vibrations, from starts that learned potentials proposed, and r²SCAN+rVV10, optB88-vdW and RPBE are single points on those structures. optB88-vdW is close kin to rev-vdW-DF2, so their agreement shows little, and RPBE has no dispersion, so it binds large fragments too weakly. A star marks what is adsorbed. Each fragment is alone in its cell on a clean face, where a film that grows is crowded and rough. Energies are electronic, with no zero-point energy unless they say so. The slab is Al32Ni32, with its lowest 32 atoms held, in a cell of 0.94 nm² by 25 Å, with a dipole correction. Its k-mesh is 2×2 shifted for structures and 3×3 for energies, which are extrapolated from a Gaussian smearing of 0.2 eV. Each energy had a search for lower electronic states. rev-vdW-DF2's also tested for a magnet, and the other methods have spin only where it found one. Wavenumbers are with the slab held still, so by the reduced mass the stretch of a bond to one of its atoms is too low, by up to about half where that atom is much the lighter. Reactants and products are each at their lowest found, and apart, from runs that aren't among those timed here. Atoms count as bonded within 1.22 times the sum of their covalent radii plus 0.1 Å, and hollows of different stacking aren't told apart.", "search": "The learned potential PET-MAD began 18 scans and 40 guesses with the bonds half made, and refined the lowest, which it also tried at 24 other places. Another learned potential climbed from 32 copies of the lowest tops. DFT tried 4 of the lowest paths, and a lower one may exist. Moves between sites and conformers are taken to be faster than the step. One calculator jumped between all these structures, which is the likely cause of any warning on its trajectory's energy.", "known_errors": ["Against 15 barriers of small molecules on Ru, Rh, Ir and NiAl, derived from measurements (three are those of functionals that match molecular beams, one of them RPBE), the mean absolute error was 0.41 eV (46% of the mean size) in rev-vdW-DF2, 0.50 (55%) in r²SCAN+rVV10, 0.35 (39%) in optB88-vdW and 0.16 (18%) in RPBE. On average rev-vdW-DF2 put the 7 from the gas 0.56 eV (77%) too low, the 5 splittings on the surface 0.29 eV (31%) too low and the 3 recombinations 0.28 eV (22%) too high. In rev-vdW-DF2, 29 differences between them of over 0.2 eV (0.87 on average) were 58% off, and 86% had the right sign. So rev-vdW-DF2 missed our pass mark (0.2 eV and 25%, with differences under 50% off and 85% right in sign). RPBE met it. Trends between faces are barely tested. No measured case had a halogen, a precursor or a large ligand, or was on Mo or a silicide.", "In all 26 whole reactions that were checked against tabulated enthalpies (of metal halides, carbonyls and RuO₄), all four methods put the way from the gaseous precursor to the film too far uphill, by a mean 1.6 to 1.9 eV a molecule (47% to 57% of the mean size). Their spread doesn't show this error, and how it's shared among the steps is unknown.", "A random 162 steps were searched again on PET-MAD alone, about three times as hard and from another seed. In rev-vdW-DF2 its top was over 0.1 eV lower (about 14% of a typical barrier) in 24, and that much higher in 11. Only 10 of the lower ones were converged saddles that lead to the products, and those were at most 0.5 eV lower.", "As a test of the program alone, VASP made r²SCAN+rVV10 single points on the same structures for 1099 steps of smaller fragments without spin. Its barriers differed from our DFT code's by a mean 0.004 eV (0.6% of their mean size), and by at most 0.03."], "outcome": "The top is a saddle that was converged on DFT's forces, with a negative curvature along its mode. DFT relaxations from its two sides gave the structures before and after it. Those could stop at 0.05 eV/Å, so either may be a shelf and no true minimum.", "top_above_the_reactants_eV": {"rev-vdW-DF2": 1.16, "r²SCAN+rVV10": 1.21, "optB88-vdW": 1.18, "RPBE": 0.93, "range": "0.28 eV, 25% of their mean size (0.05 eV without RPBE)"}, "reaction_energy_eV": {"rev-vdW-DF2": 0.81, "r²SCAN+rVV10": 0.68, "optB88-vdW": 0.97, "RPBE": 0.63, "range": "0.34 eV, 44% of their mean size (0.29 eV without RPBE)", "signs": "agree"}, "rates": {"about": "By transition-state theory, at kT/h over the highest in free energy of the top and the two sides, with no tunnelling, diffusion or count of equivalent paths. Where two fragments meet, a constant is per site, and is to be multiplied by both coverages. The adsorbate's atoms vibrate harmonically on a rigid slab, with imaginary modes and those under 50 cm⁻¹ raised to that, which understates the entropy of what is loosely bound.", "°C": [200, 300, 400], "forward": {"rev-vdW-DF2_zero_point_change_to_the_top_eV": -0.04, "rev-vdW-DF2_prefactor_over_the_top_at_300_°C_per_s": "1.3e+13", "log10_rate_constant_per_s": {"rev-vdW-DF2": [1.2, 3.3, 4.8], "r²SCAN+rVV10": [0.6, 2.8, 4.4], "optB88-vdW": [1.0, 3.1, 4.6], "RPBE": [3.6, 5.3, 6.5], "range": [3.0, 2.5, 2.1], "range_without_RPBE": [0.6, 0.5, 0.4]}}, "backward": {"rev-vdW-DF2_zero_point_change_to_the_top_eV": 0.01, "rev-vdW-DF2_prefactor_over_the_top_at_300_°C_per_s": "6.5e+12", "log10_rate_constant_per_s": {"rev-vdW-DF2": [9.1, 9.7, 10.2], "r²SCAN+rVV10": [7.0, 8.1, 8.8], "optB88-vdW": [10.5, 10.9, 11.2], "RPBE": [9.5, 10.1, 10.5], "range": [3.5, 2.8, 2.4], "range_without_RPBE": [3.5, 2.8, 2.4]}}}, "in_rev-vdW-DF2": {"apart": {"Al(dmap)(CH3)*": "Al to 2 Al and 1 Ni; O to 1 Al", "Al(dmap)*": "Al to 2 Al and 2 Ni", "CH3*": "C to 1 Al and 2 Ni"}, "along_the_path": {"before": {"eV_against_the_top_on_the_structures_mesh": -0.47, "parting_Al1–C2_Å": 1.99, "bonded": "Al to 2 Al and 1 Ni"}, "top": {"eV_against_the_top_on_the_structures_mesh": 0.0, "parting_Al1–C2_Å": 2.7, "bonded": "Al to 2 Al and 1 Ni; C to 1 Al"}, "after": {"eV_against_the_top_on_the_structures_mesh": -0.33, "parting_Al1–C2_Å": 3.85, "bonded": "Al to 2 Al and 2 Ni; C to 1 Al"}}, "at_the_top": {"bonds_to_the_slab_Å": {"Al1–Ni(s)": [2.23], "Al1–Al(s)": [2.99, 3.17], "C2–Al(s)": [2.09]}, "own_bonds_Å": {"C6–C10": 1.52, "Al1–O12": 1.75, "C10–O12": 1.41, "C10–C13": 1.54, "Al1–N16": 2.1, "C13–N16": 1.49, "N16–C17": 1.48, "N16–C21": 1.49}, "bader_charge_e": 0.36, "bader_charges_e": {"Al1": 2.0, "C2": -0.71, "C6": 0.03, "C10": 0.56, "O12": -1.32, "C13": 0.27, "N16": -1.12, "C17": 0.29, "C21": 0.26}, "work_function_eV": {"clean": 4.89, "with_it": 3.09}, "d_band_centre_of_the_bonded_atoms_when_clean_eV": -1.53, "largest_move_of_a_slab_atom_Å": 0.33, "wavenumbers_cm-1": "94i 35 47 54 85 103 120 122 153 167 185 215 237 245 255 281 300 359 385 396 440 474 485 506 548 617 700 812 853 912 933 976 996 1066 1080 1086 1119 1131 1163 1169 1220 1254 1295 1320 1346 1353 1368 1392 1400 1416 1423 1429 1432 1442 1447 1448 1453 2845 2885 2915 2916 2921 2938 2943 2983 2989 2995 2999 3006 3026 3029 3034", "structure_Å": "Al1 0.00 0.00 2.05; C2 -0.79 2.55 2.41; H3 -1.67 2.09 2.87; H4 -0.92 3.65 2.49; H5 0.11 2.33 3.01; C6 -1.85 -0.18 5.52; H7 -1.55 -0.30 6.58; H8 -2.06 0.88 5.32; H9 -2.77 -0.76 5.35; C10 -0.76 -0.69 4.58; H11 -0.58 -1.76 4.80; O12 -1.15 -0.55 3.24; C13 0.55 0.09 4.79; H14 1.09 -0.23 5.70; H15 0.32 1.17 4.88; N16 1.43 -0.07 3.59; C17 2.53 0.92 3.61; H18 3.17 0.77 2.73; H19 2.13 1.94 3.59; H20 3.14 0.78 4.52; C21 2.01 -1.44 3.57; H22 1.21 -2.19 3.52; H23 2.61 -1.61 4.48; H24 2.65 -1.55 2.68; Al(s) -2.38 0.00 -0.04; Al(s) -0.70 2.35 0.33; Ni(s) 0.16 -0.02 -0.18"}}, "run_times": ["a search for a fragment's poses with the learned potential PET-MAD (88 atoms): 935 s on 16 vCPUs (AMD EPYC).", "a search for a step's saddles with the learned potential PET-MAD (88 atoms): 1,718 s on 16 vCPUs (AMD EPYC).", "rev-vdW-DF2 search for a saddle and its ends in our DFT code, with the learned potential PET-MAD choosing the steps, 2 runs (88 atoms): 582 to 820 s each on 16 vCPUs (AMD EPYC).", "rev-vdW-DF2 relaxation of a slab in our DFT code (64 atoms): 23 s on 16 vCPUs (AMD EPYC).", "rev-vdW-DF2 single point on a slab in our DFT code, with a search for lower electronic states, 3 runs (64 to 88 atoms): 12 to 278 s each on 16 vCPUs (AMD EPYC).", "r²SCAN+rVV10 single point on a slab in our DFT code, with a search for lower electronic states, 2 runs (64 to 88 atoms): 68 to 140 s each on 16 vCPUs (AMD EPYC).", "optB88-vdW single point on a slab in our DFT code, with a search for lower electronic states, 2 runs (64 to 88 atoms): 25 to 63 s each on 16 vCPUs (AMD EPYC).", "RPBE single point on a slab in our DFT code, with a search for lower electronic states, 2 runs (64 to 88 atoms): 17 to 47 s each on 16 vCPUs (AMD EPYC).", "searches for saddles and their ends with a learned potential, and not DFT (88 atoms): 22 s on one shared H100.", "rev-vdW-DF2 force constants of an adsorbate by finite differences in our DFT code, 4 runs (88 atoms): 535 to 609 s each on 16 vCPUs (AMD EPYC, Intel Xeon)."]}